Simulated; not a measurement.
{"formula": "GeS2", "space_group": "P2_1/c", "property": "point defect", "of": {"defect": "Cl on S's site", "site": ["S", "4e", 0.2213, 0.0364, 0.3779]}, "method": {"name": "HSE06 supercell at one k-point, with the atoms held where r²SCAN+rVV10 left them after a search in PBEsol, and corrected for its size", "program": "VASP 6.6.1, with our DFT code for the band gap and the permittivities, and pydefect 0.10.1 for the correction", "known_error": "Twenty donors' levels were 0.13 eV from measured ones on average, but the eight deeper than 0.1 eV were 0.3 off and the worst 1.2."}, "notes": ["Charges from +1 to −1 were calculated, in a supercell of 96 atoms whose images lie 13.2 Å apart. There, at one mean-value k-point, away from Γ, VASP relaxed ten defect structures with PBEsol, and then, with r²SCAN+rVV10, the best at each charge that the defect held. A relaxation stops, often at its first step in the second functional, once it is predicted to gain under 4 meV more in the first or 8 meV in the second, and that gain is counted. One that runs out of steps may have up to 50 meV left. The size correction (after Kumagai and Oba) uses a static permittivity of 4.2 to 8.0 by axis. Of three sites it is on the one that is lowest at a charge of +1, by 0.18 and 0.35 eV in PBEsol. Its other charges were started only there, and on another site its levels may differ. Of the eight sites that S has, only three were calculated.", "Only the nearest neighbours are listed, so longer bonds may be left out.", "The remaining notes are on the crystal's structure and ground state.", "A real form can lie above another if it is made at high pressure or temperature. DFT can also misrank two forms, as r²SCAN puts rutile above anatase, and hcp Co above bcc.", "The gap in r²SCAN+rVV10 is typically 20 to 30% too narrow, by our tests."], "caution": "Some of these results are doubtful; see the notes after them.", "structure": {"cell": {"a": 6.719, "b": 16.122, "c": 11.445, "beta": 90.79}, "sites": [["Ge", "4e", 0.1576, 0.1527, 0.279], ["Ge", "4e", 0.1734, 0.6925, 0.7761], ["Ge", "4e", 0.329, 0.1516, 0.7208], ["Ge", "4e", 0.3399, 0.5026, 0.7045], ["S", "4e", 0.0731, 0.1691, 0.5998], ["S", "4e", 0.1686, 0.6772, 0.2133], ["S", "4e", 0.1763, 0.6091, 0.622], ["S", "4e", 0.2213, 0.0364, 0.3779], ["S", "4e", 0.2727, 0.1129, 0.1053], ["S", "4e", 0.3293, 0.2442, 0.8633], ["S", "4e", 0.3332, 0.0257, 0.8006], ["S", "4e", 0.4202, 0.6677, 0.9019]], "relaxed_in": "r²SCAN+rVV10", "starting_structure": "a measured one from the Crystallography Open Database"}, "values": {"host_band_gap_eV": 3.47, "stable_charges": [1, 0, -1], "transition_levels": [{"charges": "+1/0", "above_valence_band_eV": 2.16, "below_conduction_band_eV": 1.31}, {"charges": "0/-1", "above_valence_band_eV": 2.44, "below_conduction_band_eV": 1.03}]}, "ground_state": {"method": "r²SCAN+rVV10", "program": "our DFT code", "energy_above_hull_meV_per_atom": 8, "magnetic_order": "none"}, "notes_on_the_results": {"notes": ["VASP then ran HSE06 on three of the defect's structures and on the perfect cell, with the atoms held. Those are the states that were stable in r²SCAN or might become so, and the hybrid hasn't tested any other charge. The valence-band top is the perfect cell's highest level, moved by r²SCAN's step from its k-point to the true top, and the gap of 3.5 eV is HSE06's by our DFT code.", "As the Fermi level rises through the gap, the defect's charge goes from +1 to 0, then −1. (+1/0) lies 2.16 eV above the valence-band top and 1.31 eV below the conduction-band bottom. (0/−1) lies 2.44 eV above the valence-band top and 1.03 eV below the conduction-band bottom.", "Counting from the valence-band top, the study from r²SCAN+rVV10's energies, in the same gap, has (+1/0) at 1.98 eV; (0/−1) at 2.38 eV.", "At a charge of +1, it has 1 Ge at 2.23 Å, where S had 2 Ge at 2.23 Å, and one Ge atom has moved 0.7 Å away from the defect's site. At a charge of 0, with one unpaired electron and 43% of the atoms' spin on one Ge, it has 1 Ge at 2.21 Å, where S had 2 Ge at 2.23 Å, and lies 0.5 Å off the site. At a charge of −1, it has 1 Ge at 2.20 Å, where S had 2 Ge at 2.23 Å, and lies 0.8 Å off the site.", "HSE06 often makes so wide a gap too narrow, by a few tenths of an eV or, in the widest, by over 2 eV, so levels may lie further from one edge or both than is given, and one just inside the true gap may be missed.", "The remaining notes are on the crystal's structure and ground state.", "The crystal lies 8 meV per atom above another structure of this formula, a measured one (COD 1528803) in space group I-42d, whose strongest bonds, judged by their lengths, form a three-dimensional network."]}, "run_times": {"this_property": ["Our DFT code, r²SCAN single point, 2 runs (48 atoms): 10 s (8 k-points) and 20 s (36 k-points) on 16 vCPUs (AMD EPYC).", "Our DFT code, r²SCAN single point with band energies, 3 runs (48 atoms): from 15 s (8 k-points, bands at 15 k-points) to 27 s (8 k-points, bands at 37 k-points) on 16 vCPUs (AMD EPYC), summing to 63 s.", "Our DFT code, HSE06 single point with band energies (48 atoms, 4 k-points, bands at 2 k-points): 3.3 min on 32 vCPUs (AMD EPYC).", "Our DFT code, r²SCAN DFPT Γ-point phonons, permittivity and Born charges with their ground state (48 atoms, 16 k-points, 16-point k-mesh for the density and further k-points of its own for the field's response): 8.4 min on 16 vCPUs (AMD EPYC).", "pydefect, finite-size charge corrections, 11 runs: 2 to 4 s each on 4 vCPUs (Intel Xeon), summing to 24 s.", "Its runs, timed or not, include those on the perfect crystal, and the semilocal search for the defect's structures."]}}